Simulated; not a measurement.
{"formula": "CrF6", "space_group": "R-3", "property": "effective masses", "method": {"name": "r²SCAN+rVV10 without spin–orbit coupling or phonons, as the bare bands' conductivity masses, averaged over each edge's carriers at 300 K", "program": "The DFT code and BoltzTraP2 26.3.1"}, "notes": ["A carrier's mass is the harmonic mean over directions.", "The distance to the next band is the least at one k-point, among the states within 0.1 eV of the edge.", "Coordinates of k are in the reciprocal axes of the conventional cell.", "The remaining notes are on the crystal's structure and ground state.", "In a crystal of molecules, the gap in r²SCAN+rVV10 was typically 35 to 45% narrower than by G₀W₀ in our tests."], "values": {"electron_mass_mₑ": 7.0, "electron_masses_by_direction_mₑ": {"in the ab plane": 5.8, "along c": 12}, "electron_density_of_states_mass_mₑ": 9.0, "effective_density_of_conduction_states_at_300_K_per_cm3": 6.8e+20, "conduction_bottom_at": "Γ", "distance_to_the_next_conduction_band_eV": 0.06, "hole_mass_mₑ": 12, "hole_masses_by_direction_mₑ": {"in the ab plane": 9.1, "along c": 26}, "hole_density_of_states_mass_mₑ": 29, "effective_density_of_valence_states_at_300_K_per_cm3": 3.9e+21, "valence_top_at": "zone-boundary point k = (0, 0.5, 1)", "distance_to_the_next_valence_band_eV": 0.01}, "structure": {"cell": {"a": 4.737, "c": 13.001}, "sites": [["Cr", "3a", 0, 0, 0], ["F", "18f", 0.0035, 0.2992, 0.0767]], "relaxed_in": "r²SCAN+rVV10", "starting_structure": "a calculated one from the Materials Project"}, "ground_state": {"method": "r²SCAN+rVV10", "program": "dft", "energy_above_hull_meV_per_atom": 0, "magnetic_order": "none"}, "notes_on_the_results": {"on_the_method": {"known_error": "We have no test on crystals of molecules or on bands as narrow as its electrons' and holes', whose masses depend strongly on the functional, and whose real carriers often hop as small polarons."}}, "run_times": {"this_property": ["r²SCAN+rVV10 single point with band energies, 3 runs (7 atoms, 100 k-points): from 4 s (bands at 3 k-points) to 9 s (bands at 125 k-points) on 4 vCPUs (Intel Xeon), summing to 18 s.", "r²SCAN+rVV10 single point with band energies, 3 runs (7 atoms, 100 k-points): from 6 s to 10 s (both of those: bands at 320 k-points) on 16 vCPUs (Intel Xeon), summing to 23 s.", "BoltzTraP2, band interpolation and Boltzmann transport (7 atoms, 9 bands, 393 irreducible k-points): 9 s on 4 vCPUs (AMD EPYC).", "Together these used 7.9 vCPU-minutes."]}}